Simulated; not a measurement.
{"material": "amorphous Ge₃₆Si₃₁Te₃₃", "family": "selector and phase-change alloys", "design": {"base": "Te", "second": "Ge", "second_percent": 36, "third": "Si", "third_percent": 31, "fourth": null, "fourth_percent": 0}, "nominal_atomic_percent": {"Ge": 36.0, "Si": 31.0, "Te": 33.0}, "method": "One cell of this glass, which learned potentials quenched from the melt and DFT then relaxed. One cell's values scatter about the glass's. The melts were cooled under a load, which was chosen to bring six trial glasses near their measured densities. So fast a quench leaves more disorder than a real glass has, and the composition may really crystallise or unmix. VASP then calculated the cells in r²SCAN+rVV10 at one k-point, without spin. A cell counts as relaxed if no force is over 0.15 eV/Å. A learned potential proposes how the ions follow a strain or a field, and directions in which it slides are pinned. That can leave one cell's modulus a fifth too high. The moduli are Voigt's averages, an upper bound. Neighbours are counted within 0.4 Å of the sum of their covalent radii but not across four-membered rings, and their means are over the atoms. The mean bond length averages each kind of bond's median. The formation energy is from the elements' crystals and molecules, whose runs had their own cutoff and k-meshes, with no correction. The electrons' responses are plain r²SCAN's. The spectrum is of independent electrons on a finer mesh, with the empty bands raised by HSE06's shift. Tauc's line is fitted where α is 100,000 to 400,000 per cm. The index is at 1550 nm, from that spectrum alone. The index leaves out the defects' absorption, below the Tauc gap or under 0.25 eV in r²SCAN. A nearly gapless cell's index can be a fifth from the others'.", "check_against_measurements": {"summary": "Against measurements on chalcogenide films and glasses, this method's mean error, and its root-mean-square error in a change, were: density 3% low and 4% (32 cases, and 1 with no value); Young's modulus 14% low and 20% (32 cases); index 7% high and 11% (18 cases); dielectric constant κ 4% high and 24% (8 cases, and 2 with no value); Tauc gap 22% low and 29% (27 cases). Over amorphous materials of all sorts, they were 1% high and 2% for 50 bond lengths, and 1% high and 13% for 53 coordination numbers. Between like materials the Tauc gap did no better than predicting no change. There were too few cases to judge dielectric constant κ. No formation energy or thermal conductivity was compared.", "properties": {"density": {"bar": "met", "least_change_taken_as_resolved": "10%"}, "Young's modulus": {"bar": "missed, with an error in a change of 20%, against a bar of 13% and 44% for predicting no change", "least_change_taken_as_resolved": "22%"}, "refractive index": {"bar": "missed, with an error in a change of 11%, against a bar of 3.5% and 22% for predicting no change", "least_change_taken_as_resolved": "13%"}, "mean bond length": {"bar": "missed, with an error in a change of 2.7% among films, against a bar of 2% and 22% for predicting no change", "least_change_taken_as_resolved": "4%"}, "mean coordination number": {"bar": "missed, with an error in a change of 13% (15% among films), against a bar of 10% and 69% for predicting no change", "least_change_taken_as_resolved": "17%"}}, "failed": {"Tauc gap, between like materials": "an error in a change of 29%, against a bar of 9% and 24% for predicting no change"}}, "atoms_in_the_cell": {"Ge": 36, "Si": 31, "Te": 33}, "density_g_per_cm3": 4.578, "youngs_modulus_gpa": 38.881, "mean_coordination": 3.36, "mean_bond_length_angstrom": 2.53, "formation_energy_ev_per_atom": 0.117, "static_dielectric_constant": 17.61, "refractive_index": 4.156, "tauc_gap_ev": 0.684, "bulk_modulus_gpa": 29.353, "shear_modulus_gpa": 15.197, "electronic_dielectric_constant": 13.199, "hse06_gap_between_levels_at_gamma_ev": 0.96, "failures": [], "structure_from_the_learned_potential": {"cubic_cell_side_angstrom": 14.055, "positions_angstrom": {"Ge": [[9.617, 11.398, 9.976], [3.494, 9.052, 3.942], [2.746, 3.166, 10.34], [9.456, 5.745, 10.668], [11.344, 9.463, 10.29], [0.582, 12.103, 8.458], [7.946, 11.695, 8.195], [9.625, 1.05, 6.774], [4.981, 7.619, 12.0], [11.303, 2.373, 11.855], [13.052, 7.448, 4.644], [7.807, 13.996, 2.941], [8.726, 6.153, 6.37], [2.514, 13.781, 4.737], [6.674, 3.229, 4.097], [5.716, 2.836, 1.754], [0.918, 3.65, 13.787], [5.789, 11.388, 0.952], [1.823, 4.49, 1.978], [4.99, 10.589, 5.126], [9.308, 9.489, 13.166], [7.743, 1.175, 5.127], [0.473, 12.811, 1.269], [8.603, 0.184, 13.181], [5.927, 5.033, 8.732], [1.057, 5.014, 9.656], [10.593, 13.784, 9.694], [7.489, 10.162, 2.268], [5.928, 9.773, 10.962], [1.008, 11.912, 4.59], [10.458, 7.791, 11.832], [4.922, 9.082, 0.125], [0.199, 0.299, 11.831], [3.622, 0.632, 13.279], [4.283, 10.391, 7.444], [10.9, 13.302, 13.303]], "Si": [[4.338, 0.865, 1.476], [13.312, 2.056, 13.122], [10.804, 4.065, 4.248], [6.254, 13.453, 8.338], [0.812, 10.697, 10.442], [4.492, 2.128, 6.912], [2.405, 1.15, 6.627], [5.284, 13.623, 11.889], [2.968, 2.909, 12.727], [2.307, 13.733, 8.466], [7.957, 10.847, 11.737], [2.404, 11.327, 12.008], [4.765, 12.931, 4.646], [1.268, 8.637, 9.366], [4.408, 11.683, 10.928], [10.683, 11.129, 0.234], [2.243, 9.136, 7.323], [12.558, 6.497, 1.418], [13.677, 1.759, 8.595], [5.549, 13.223, 2.472], [12.834, 10.848, 11.541], [6.076, 0.946, 10.128], [5.836, 0.311, 6.224], [12.026, 6.408, 13.152], [4.221, 12.401, 8.741], [4.878, 2.807, 9.179], [1.715, 13.208, 13.231], [6.955, 12.501, 13.118], [1.407, 1.189, 9.997], [0.718, 10.68, 6.569], [12.249, 13.112, 11.35]], "Te": [[10.247, 4.572, 13.034], [9.245, 12.415, 6.052], [12.421, 4.102, 2.307], [12.085, 3.454, 9.537], [4.224, 4.586, 0.214], [2.343, 9.203, 13.328], [11.15, 8.005, 2.815], [11.458, 5.571, 6.193], [8.296, 1.757, 11.1], [8.007, 8.065, 0.819], [8.49, 5.151, 3.687], [4.688, 7.514, 2.276], [11.192, 1.629, 4.615], [2.566, 7.301, 5.669], [8.212, 3.947, 7.768], [2.011, 1.053, 2.549], [12.375, 0.599, 0.999], [6.827, 5.607, 11.307], [9.608, 11.765, 2.478], [3.083, 6.919, 9.88], [0.926, 7.025, 1.824], [4.616, 4.17, 5.389], [0.345, 5.802, 12.279], [12.545, 11.997, 4.044], [13.108, 10.336, 0.031], [0.588, 2.903, 6.566], [8.267, 1.886, 1.152], [7.286, 9.413, 4.773], [1.859, 10.548, 2.584], [12.951, 7.823, 8.818], [12.565, 13.599, 7.767], [12.397, 9.87, 6.052], [6.491, 9.296, 8.376]]}}, "structure_relaxed_by_dft": {"cubic_cell_side_angstrom": 14.08, "positions_angstrom": {"Ge": [[9.622, 11.408, 9.93], [3.455, 9.107, 3.895], [2.75, 3.165, 10.397], [9.52, 5.75, 10.673], [11.35, 9.474, 10.295], [0.565, 12.162, 8.436], [7.935, 11.736, 8.163], [9.365, 1.146, 6.807], [5.036, 7.686, 11.99], [11.282, 2.351, 11.899], [13.117, 7.452, 4.616], [8.235, 14.075, 2.804], [8.738, 6.208, 6.401], [2.579, 13.821, 4.745], [6.628, 3.278, 4.14], [5.69, 2.838, 1.782], [0.918, 3.567, 13.9], [5.892, 11.458, 0.99], [1.912, 4.419, 2.05], [4.955, 10.641, 5.078], [9.304, 9.433, 13.173], [7.693, 1.192, 4.955], [0.531, 12.898, 1.318], [8.56, 0.32, 13.251], [5.923, 5.081, 8.821], [1.009, 4.947, 9.701], [10.556, 13.79, 9.752], [7.57, 10.042, 2.183], [5.966, 9.837, 10.95], [1.062, 11.955, 4.594], [10.522, 7.789, 11.826], [4.916, 9.186, 0.069], [0.156, 0.279, 11.887], [3.662, 0.599, 13.32], [4.245, 10.466, 7.402], [10.829, 13.305, 13.443]], "Si": [[4.427, 0.793, 1.5], [13.295, 2.037, 13.195], [10.819, 4.07, 4.296], [6.271, 13.516, 8.344], [0.796, 10.762, 10.427], [4.525, 2.146, 6.966], [2.441, 1.166, 6.655], [5.297, 13.628, 11.888], [2.963, 2.869, 12.785], [2.297, 13.786, 8.491], [8.011, 10.883, 11.758], [2.399, 11.328, 12.01], [4.845, 13.0, 4.62], [1.266, 8.679, 9.375], [4.397, 11.706, 10.908], [10.662, 11.06, 0.274], [2.227, 9.167, 7.316], [12.634, 6.401, 1.425], [13.66, 1.764, 8.636], [5.842, 13.334, 2.527], [12.84, 10.876, 11.534], [6.08, 0.951, 10.158], [5.871, 0.353, 6.218], [12.081, 6.4, 13.181], [4.214, 12.458, 8.721], [4.885, 2.823, 9.233], [1.729, 13.216, 13.262], [7.004, 12.561, 13.129], [1.362, 1.192, 10.045], [0.712, 10.721, 6.556], [12.192, 13.132, 11.452]], "Te": [[10.282, 4.574, 13.073], [9.14, 12.427, 5.973], [12.363, 4.002, 2.284], [12.05, 3.451, 9.545], [4.227, 4.56, 0.248], [2.373, 9.155, 13.256], [11.204, 7.901, 2.787], [11.497, 5.615, 6.217], [8.273, 1.844, 11.091], [8.025, 7.894, 0.728], [8.519, 5.193, 3.737], [4.689, 7.581, 2.224], [11.22, 1.673, 4.827], [2.541, 7.355, 5.636], [8.187, 4.003, 7.804], [2.072, 1.047, 2.519], [12.381, 0.571, 1.052], [6.898, 5.647, 11.385], [9.88, 11.166, 2.638], [3.005, 6.89, 9.895], [0.942, 6.992, 1.927], [4.545, 4.186, 5.433], [0.377, 5.721, 12.352], [12.612, 12.148, 4.106], [13.074, 10.293, 14.032], [0.623, 2.92, 6.634], [8.191, 2.164, 1.071], [7.204, 9.381, 4.707], [1.807, 10.592, 2.515], [12.952, 7.931, 8.765], [12.521, 13.624, 7.803], [12.406, 9.955, 6.023], [6.462, 9.359, 8.35]]}}, "run_times": ["melt and quench on a learned NEP in LAMMPS, and an anneal on PET-MAD-S 1.6, 6 runs (100 atoms): 1,114 to 1,478 s each on 4 vCPUs (AMD EPYC).", "r²SCAN+rVV10 relaxation in VASP, 6 runs (100 atoms): 344 to 634 s each on 16 vCPUs (AMD EPYC, Intel Xeon).", "r²SCAN response to a field in VASP, with no result, 2 runs: 51 to 75 s each on 16 vCPUs (AMD EPYC, Intel Xeon).", "r²SCAN+rVV10 elastic constants in VASP, 6 runs (100 atoms): 597 to 1,313 s each on 16 vCPUs (AMD EPYC, Intel Xeon).", "HSE06 levels in VASP, 4 runs (100 atoms): 93 to 219 s each on 16 vCPUs (AMD EPYC, Intel Xeon).", "r²SCAN optical spectrum in VASP, 4 runs (100 atoms): 392 to 756 s each on 16 vCPUs (AMD EPYC, Intel Xeon).", "r²SCAN response to a field in VASP, 2 runs (100 atoms): 1,953 to 2,596 s each on 16 vCPUs (AMD EPYC, Intel Xeon).", "r²SCAN+rVV10 force constants in VASP, 2 runs (100 atoms): 457 to 563 s each on 16 vCPUs (AMD EPYC, Intel Xeon)."]}